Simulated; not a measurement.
{"material": "amorphous Ga₀.₉Ba₀.₁O₁.₄₅ on 4H-SiC", "family": "amorphous insulators on GaN and silicon carbide", "design": {"channel": "4H-SiC", "host": "Ga", "guest": "Ba", "share": 0.1, "nitrogen": 0}, "what": "one periodic stack of amorphous Ga₀.₉Ba₀.₁O₁.₄₅ and 4H-SiC(0001), with two interfaces", "formula": "Ba5Ga42C120H24O80Si120", "method": "Quenched from the melt with the learned potential PET-MAD, and partly relaxed in r²SCAN with the channel's inner planes held. The barriers use this stack's line-up, HSE06 edges for the channel, and dielectric-dependent PBE0 edges for the vibrating glass. The channel is two mirrored halves, whose backs are capped with hydrogen and face each other across a gap.", "check_against_measurements": {"summary": "Barriers for holes were compared with 18 photoemission values from three groups, mostly of simple oxides on GaN. A change of insulator within one group's values was 0.63 eV off, against 1.03 eV for predicting no change, but among the metal oxides alone it was hardly better than predicting no change. Barriers for electrons failed the same check (1.6 eV off, no better than no change), and oxynitrides, the interface's own dipole and the other properties are unchecked.", "properties": {"barrier for holes": {"bar": "missed, with an error in a change of 0.63 eV, where 0.5 was allowed and predicting no change gives 1.03", "least_change_taken_as_resolved": "0.65 eV"}}, "failed": {"barrier for electrons": "an error in a change of 1.63 eV, against a bar of 0.50 and 1.60 for predicting no change"}}, "known_limit": "Against 12 measured cases on GaN and SiC, ten of this method's conduction edges were within about 0.8 eV, as often high as low. MgO's was about 3 eV too low, and that of an oxide of Al and Ti 1.5 eV too high. So a change in the barrier for electrons between insulators was no better than predicting none.", "caveats": ["By our own rule, a cell is partly crystallised if its cations' strongest Bragg peak is over half a perfect crystal's. Glassy ones have 0.15 to 0.4 of it, and some lie between.", "The hybrid's gaps of these glasses can miss those of real films by about 2 eV either way. Silica's is 9.9 eV against a measured 8.9 (Afanas'ev and Stesmans, 2000), and MgO's barriers on GaN are 2.3 eV for holes and 0.1 for electrons, against a measured 1.2 and 2.8 (Supardan and colleagues, 2019)."], "quench_ps": 13.8, "partly_crystallised": false, "strongest_bragg_peak_of_the_cations": 0.26, "barriers_ev": {"electrons": -0.892, "holes": 2.847}, "r2scan_gap_at_one_k_point_ev": 1.757, "largest_force_left_ev_angstrom": 0.126, "structure_from_learned_potential": {"lattice_angstrom": [[9.228, 5.328, 0.0], [-9.228, 5.328, 0.0], [0.0, 0.0, 46.874]], "sites_fractional": [["Si", 0.9992, 0.5078, 0.5857], ["Si", 0.1659, 0.8358, 0.5836], ["Si", 0.0007, 0.0051, 0.5839], ["Si", 0.1719, 0.3403, 0.5872], ["Si", 0.3332, 0.6708, 0.5851], ["Si", 0.3328, 0.1699, 0.5833], ["Si", 0.502, 0.5065, 0.5826], ["Si", 0.6694, 0.8414, 0.5845], ["Si", 0.4992, 0.0053, 0.5846], ["Si", 0.662, 0.3365, 0.5855], ["Si", 0.8342, 0.6711, 0.5833], ["Si", 0.8294, 0.17, 0.5859], ["C", 0.1666, 0.6701, 0.5711], ["C", 0.3326, 0.0026, 0.5708], ["C", 0.167, 0.1724, 0.5716], ["C", 0.3335, 0.5039, 0.5713], ["C", 0.5006, 0.8383, 0.5717], ["C", 0.4988, 0.3368, 0.5705], ["C", 0.6685, 0.6734, 0.5707], ["C", 0.8353, 0.0065, 0.571], ["C", 0.6652, 0.1719, 0.5713], ["C", 0.8303, 0.5015, 0.5714], ["C", 0.0002, 0.8375, 0.5705], ["C", 0.0017, 0.3382, 0.5738], ["Si", 0.1665, 0.667, 0.531], ["Si", 0.3333, 0.0001, 0.5307], ["Si", 0.1665, 0.1681, 0.5311], ["Si", 0.3326, 0.5002, 0.5311], ["Si", 0.5001, 0.8343, 0.5313], ["Si", 0.4999, 0.3335, 0.5306], ["Si", 0.6671, 0.6681, 0.5306], ["Si", 0.8337, 0.0013, 0.531], ["Si", 0.6666, 0.1678, 0.5312], ["Si", 0.8326, 0.4996, 0.5311], ["Si", 0.9999, 0.8339, 0.5306], ["Si", 0.0005, 0.3341, 0.5321], ["C", 0.1667, 0.5, 0.5176], ["C", 0.3333, 0.8333, 0.5176], ["C", 0.1667, 1.0, 0.5176], ["C", 0.3333, 0.3333, 0.5176], ["C", 0.5, 0.6667, 0.5176], ["C", 0.5, 0.1667, 0.5176], ["C", 0.6667, 0.5, 0.5176], ["C", 0.8333, 0.8333, 0.5176], ["C", 0.6667, 1.0, 0.5176], ["C", 0.8333, 0.3333, 0.5176], ["C", 0.0, 0.6667, 0.5176], ["C", 0.0, 0.1667, 0.5176], ["Si", 0.1667, 0.5, 0.4772], ["Si", 0.3333, 0.8333, 0.4772], ["Si", 0.1667, 1.0, 0.4772], ["Si", 0.3333, 0.3333, 0.4772], ["Si", 0.5, 0.6667, 0.4772], ["Si", 0.5, 0.1667, 0.4772], ["Si", 0.6667, 0.5, 0.4772], ["Si", 0.8333, 0.8333, 0.4772], ["Si", 0.6667, 1.0, 0.4772], ["Si", 0.8333, 0.3333, 0.4772], ["Si", 0.0, 0.6667, 0.4772], ["Si", 0.0, 0.1667, 0.4772], ["C", 0.1667, 0.6667, 0.4638], ["C", 0.3333, 0.0, 0.4638], ["C", 0.1667, 0.1667, 0.4638], ["C", 0.3333, 0.5, 0.4638], ["C", 0.5, 0.8333, 0.4638], ["C", 0.5, 0.3333, 0.4638], ["C", 0.6667, 0.6667, 0.4638], ["C", 0.8333, 0.0, 0.4638], ["C", 0.6667, 0.1667, 0.4638], ["C", 0.8333, 0.5, 0.4638], ["C", 0.0, 0.8333, 0.4638], ["C", 0.0, 0.3333, 0.4638], ["Si", 0.1667, 0.6667, 0.4235], ["Si", 0.3333, 0.0, 0.4235], ["Si", 0.1667, 0.1667, 0.4235], ["Si", 0.3333, 0.5, 0.4235], ["Si", 0.5, 0.8333, 0.4235], ["Si", 0.5, 0.3333, 0.4235], ["Si", 0.6667, 0.6667, 0.4235], ["Si", 0.8333, 0.0, 0.4235], ["Si", 0.6667, 0.1667, 0.4235], ["Si", 0.8333, 0.5, 0.4235], ["Si", 0.0, 0.8333, 0.4235], ["Si", 0.0, 0.3333, 0.4235], ["C", 1.0, 0.5, 0.4102], ["C", 0.1667, 0.8333, 0.4102], ["C", 0.0, 0.0, 0.4102], ["C", 0.1667, 0.3333, 0.4102], ["C", 0.3333, 0.6667, 0.4102], ["C", 0.3333, 0.1667, 0.4102], ["C", 0.5, 0.5, 0.4102], ["C", 0.6667, 0.8333, 0.4102], ["C", 0.5, 1.0, 0.4102], ["C", 0.6667, 0.3333, 0.4102], ["C", 0.8333, 0.6667, 0.4102], ["C", 0.8333, 0.1667, 0.4102], ["Si", 1.0, 0.5, 0.3698], ["Si", 0.1667, 0.8333, 0.3698], ["Si", 0.0, 0.0, 0.3698], ["Si", 0.1667, 0.3333, 0.3698], ["Si", 0.3333, 0.6667, 0.3698], ["Si", 0.3333, 0.1667, 0.3698], ["Si", 0.5, 0.5, 0.3698], ["Si", 0.6667, 0.8333, 0.3698], ["Si", 0.5, 1.0, 0.3698], ["Si", 0.6667, 0.3333, 0.3698], ["Si", 0.8333, 0.6667, 0.3698], ["Si", 0.8333, 0.1667, 0.3698], ["C", 0.1667, 0.6667, 0.3563], ["C", 0.3333, 0.0, 0.3563], ["C", 0.1667, 0.1667, 0.3563], ["C", 0.3333, 0.5, 0.3563], ["C", 0.5, 0.8333, 0.3563], ["C", 0.5, 0.3333, 0.3563], ["C", 0.6667, 0.6667, 0.3563], ["C", 0.8333, 0.0, 0.3563], ["C", 0.6667, 0.1667, 0.3563], ["C", 0.8333, 0.5, 0.3563], ["C", 0.0, 0.8333, 0.3563], ["C", 0.0, 0.3333, 0.3563], ["H", 0.1667, 0.6667, 0.3335], ["H", 0.3333, 0.0, 0.3335], ["H", 0.1667, 0.1667, 0.3335], ["H", 0.3333, 0.5, 0.3335], ["H", 0.5, 0.8333, 0.3335], ["H", 0.5, 0.3333, 0.3335], ["H", 0.6667, 0.6667, 0.3335], ["H", 0.8333, 0.0, 0.3335], ["H", 0.6667, 0.1667, 0.3335], ["H", 0.8333, 0.5, 0.3335], ["H", 0.0, 0.8333, 0.3335], ["H", 0.0, 0.3333, 0.3335], ["Si", 0.0007, 0.5012, 0.0003], ["Si", 0.1684, 0.8371, 0.0008], ["Si", 0.0024, 0.0014, 0.0003], ["Si", 0.1689, 0.3336, 0.9987], ["Si", 0.3281, 0.6676, 0.9981], ["Si", 0.3397, 0.1707, 0.0008], ["Si", 0.503, 0.5031, 0.0004], ["Si", 0.666, 0.8313, 0.0003], ["Si", 0.5038, 0.0011, 0.9985], ["Si", 0.6706, 0.3357, 0.0002], ["Si", 0.8359, 0.666, 0.0004], ["Si", 0.8359, 0.1679, 0.9995], ["C", 0.1664, 0.6683, 0.0138], ["C", 0.3381, 0.0024, 0.0131], ["C", 0.1692, 0.168, 0.013], ["C", 0.3334, 0.5022, 0.0121], ["C", 0.4986, 0.8319, 0.0122], ["C", 0.5042, 0.337, 0.0142], ["C", 0.6691, 0.6677, 0.0139], ["C", 0.8339, 0.0009, 0.013], ["C", 0.6697, 0.1672, 0.0128], ["C", 0.8353, 0.5007, 0.0138], ["C", 0.001, 0.8352, 0.014], ["C", 0.0017, 0.3331, 0.0127], ["Si", 0.1668, 0.6669, 0.0537], ["Si", 0.3345, 0.0004, 0.0535], ["Si", 0.167, 0.1669, 0.0535], ["Si", 0.3331, 0.5006, 0.053], ["Si", 0.4992, 0.8327, 0.0531], ["Si", 0.5008, 0.3341, 0.0539], ["Si", 0.667, 0.6667, 0.0539], ["Si", 0.8333, 0.0002, 0.0536], ["Si", 0.6672, 0.1666, 0.0534], ["Si", 0.8336, 0.5003, 0.0538], ["Si", 0.0, 0.8336, 0.0539], ["Si", 0.0002, 0.3331, 0.0534], ["C", 0.1667, 0.5, 0.067], ["C", 0.3333, 0.8333, 0.067], ["C", 0.1667, 1.0, 0.067], ["C", 0.3333, 0.3333, 0.067], ["C", 0.5, 0.6667, 0.067], ["C", 0.5, 0.1667, 0.067], ["C", 0.6667, 0.5, 0.067], ["C", 0.8333, 0.8333, 0.067], ["C", 0.6667, 1.0, 0.067], ["C", 0.8333, 0.3333, 0.067], ["C", 0.0, 0.6667, 0.067], ["C", 0.0, 0.1667, 0.067], ["Si", 0.1667, 0.5, 0.1074], ["Si", 0.3333, 0.8333, 0.1074], ["Si", 0.1667, 1.0, 0.1074], ["Si", 0.3333, 0.3333, 0.1074], ["Si", 0.5, 0.6667, 0.1074], ["Si", 0.5, 0.1667, 0.1074], ["Si", 0.6667, 0.5, 0.1074], ["Si", 0.8333, 0.8333, 0.1074], ["Si", 0.6667, 1.0, 0.1074], ["Si", 0.8333, 0.3333, 0.1074], ["Si", 0.0, 0.6667, 0.1074], ["Si", 0.0, 0.1667, 0.1074], ["C", 0.1667, 0.6667, 0.1209], ["C", 0.3333, 0.0, 0.1209], ["C", 0.1667, 0.1667, 0.1209], ["C", 0.3333, 0.5, 0.1209], ["C", 0.5, 0.8333, 0.1209], ["C", 0.5, 0.3333, 0.1209], ["C", 0.6667, 0.6667, 0.1209], ["C", 0.8333, 0.0, 0.1209], ["C", 0.6667, 0.1667, 0.1209], ["C", 0.8333, 0.5, 0.1209], ["C", 0.0, 0.8333, 0.1209], ["C", 0.0, 0.3333, 0.1209], ["Si", 0.1667, 0.6667, 0.1612], ["Si", 0.3333, 0.0, 0.1612], ["Si", 0.1667, 0.1667, 0.1612], ["Si", 0.3333, 0.5, 0.1612], ["Si", 0.5, 0.8333, 0.1612], ["Si", 0.5, 0.3333, 0.1612], ["Si", 0.6667, 0.6667, 0.1612], ["Si", 0.8333, 0.0, 0.1612], ["Si", 0.6667, 0.1667, 0.1612], ["Si", 0.8333, 0.5, 0.1612], ["Si", 0.0, 0.8333, 0.1612], ["Si", 0.0, 0.3333, 0.1612], ["C", 1.0, 0.5, 0.1745], ["C", 0.1667, 0.8333, 0.1745], ["C", 0.0, 0.0, 0.1745], ["C", 0.1667, 0.3333, 0.1745], ["C", 0.3333, 0.6667, 0.1745], ["C", 0.3333, 0.1667, 0.1745], ["C", 0.5, 0.5, 0.1745], ["C", 0.6667, 0.8333, 0.1745], ["C", 0.5, 1.0, 0.1745], ["C", 0.6667, 0.3333, 0.1745], ["C", 0.8333, 0.6667, 0.1745], ["C", 0.8333, 0.1667, 0.1745], ["Si", 1.0, 0.5, 0.2149], ["Si", 0.1667, 0.8333, 0.2149], ["Si", 0.0, 0.0, 0.2149], ["Si", 0.1667, 0.3333, 0.2149], ["Si", 0.3333, 0.6667, 0.2149], ["Si", 0.3333, 0.1667, 0.2149], ["Si", 0.5, 0.5, 0.2149], ["Si", 0.6667, 0.8333, 0.2149], ["Si", 0.5, 1.0, 0.2149], ["Si", 0.6667, 0.3333, 0.2149], ["Si", 0.8333, 0.6667, 0.2149], ["Si", 0.8333, 0.1667, 0.2149], ["C", 0.1667, 0.6667, 0.2283], ["C", 0.3333, 0.0, 0.2283], ["C", 0.1667, 0.1667, 0.2283], ["C", 0.3333, 0.5, 0.2283], ["C", 0.5, 0.8333, 0.2283], ["C", 0.5, 0.3333, 0.2283], ["C", 0.6667, 0.6667, 0.2283], ["C", 0.8333, 0.0, 0.2283], ["C", 0.6667, 0.1667, 0.2283], ["C", 0.8333, 0.5, 0.2283], ["C", 0.0, 0.8333, 0.2283], ["C", 0.0, 0.3333, 0.2283], ["H", 0.1667, 0.6667, 0.2511], ["H", 0.3333, 0.0, 0.2511], ["H", 0.1667, 0.1667, 0.2511], ["H", 0.3333, 0.5, 0.2511], ["H", 0.5, 0.8333, 0.2511], ["H", 0.5, 0.3333, 0.2511], ["H", 0.6667, 0.6667, 0.2511], ["H", 0.8333, 0.0, 0.2511], ["H", 0.6667, 0.1667, 0.2511], ["H", 0.8333, 0.5, 0.2511], ["H", 0.0, 0.8333, 0.2511], ["H", 0.0, 0.3333, 0.2511], ["O", 0.1589, 0.8361, 0.6187], ["O", 0.6159, 0.1462, 0.6671], ["O", 0.0544, 0.2849, 0.8353], ["O", 0.803, 0.5185, 0.8938], ["O", 0.2668, 0.4659, 0.8778], ["Ga", 0.7737, 0.53, 0.7024], ["Ga", 0.8514, 0.9868, 0.8957], ["Ga", 0.6198, 0.283, 0.8249], ["O", 0.694, 0.6929, 0.6606], ["O", 0.3735, 0.57, 0.6723], ["O", 0.7436, 0.3274, 0.7619], ["O", 0.0193, 0.4081, 0.9138], ["Ga", 0.5476, 0.0968, 0.8802], ["Ga", 0.5181, 0.3455, 0.9501], ["O", 0.6726, 0.8445, 0.714], ["Ga", 0.4148, 0.5389, 0.8509], ["O", 0.7356, 0.1992, 0.8133], ["Ga", 0.4633, 0.5808, 0.7916], ["O", 0.3104, 0.34, 0.724], ["O", 0.8171, 0.0098, 0.6642], ["O", 0.1649, 0.3274, 0.9637], ["O", 0.9391, 0.7966, 0.8185], ["O", 0.8063, 0.1046, 0.765], ["Ga", 0.8391, 0.3657, 0.9006], ["O", 0.1472, 0.6722, 0.6687], ["O", 0.8808, 0.2974, 0.8671], ["O", 0.352, 0.9835, 0.835], ["O", 0.3561, 0.1854, 0.9663], ["O", 0.0031, 0.503, 0.9656], ["O", 0.6732, 0.1969, 0.9119], ["Ga", 0.6174, 0.1227, 0.7781], ["Ga", 0.0127, 0.9526, 0.8409], ["Ga", 0.1936, 0.286, 0.8111], ["Ga", 0.433, 0.84, 0.7544], ["O", 0.6862, 0.9443, 0.9141], ["Ga", 0.069, 0.6063, 0.7427], ["O", 0.9931, 0.0809, 0.7202], ["O", 0.7517, 0.4702, 0.8181], ["Ba", 0.4566, 0.6344, 0.9218], ["O", 0.8705, 0.8499, 0.7595], ["O", 0.0666, 0.8664, 0.8712], ["Ga", 0.5707, 0.724, 0.6824], ["O", 0.6146, 0.3358, 0.7107], ["Ga", 0.0142, 0.2774, 0.9402], ["Ga", 0.0756, 0.3265, 0.877], ["O", 0.5158, 0.0034, 0.9638], ["Ga", 0.322, 0.7109, 0.656], ["O", 0.8781, 0.0047, 0.8563], ["Ga", 0.3624, 0.4427, 0.6439], ["O", 0.3711, 0.9775, 0.8949], ["O", 0.1776, 0.1068, 0.8245], ["Ga", 0.4443, 0.8575, 0.8292], ["Ga", 0.0055, 0.6771, 0.6455], ["O", 0.6716, 0.8266, 0.9652], ["Ga", 0.8217, 0.0252, 0.7029], ["O", 0.4908, 0.1963, 0.7945], ["Ga", 0.2447, 0.8665, 0.8665], ["Ga", 0.2041, 0.3691, 0.7501], ["O", 0.1907, 0.3488, 0.6229], ["Ga", 0.4794, 0.1664, 0.6443], ["O", 0.5279, 0.0386, 0.7388], ["O", 0.1103, 0.2032, 0.7742], ["O", 0.3064, 0.6681, 0.9629], ["O", 0.8097, 0.1635, 0.6202], ["Ba", 0.0254, 0.5216, 0.8243], ["O", 0.4773, 0.3788, 0.6646], ["O", 0.6297, 0.5693, 0.7727], ["Ga", 0.945, 0.0505, 0.7585], ["Ga", 0.9462, 0.7153, 0.898], ["O", 0.1063, 0.7205, 0.9126], ["Ga", 0.1676, 0.9933, 0.64], ["O", 0.2528, 0.753, 0.7387], ["O", 0.4779, 0.6949, 0.8245], ["O", 0.4729, 0.3401, 0.9133], ["O", 0.0567, 0.422, 0.7401], ["O", 0.3328, 0.6622, 0.6192], ["Ga", 0.8431, 0.8638, 0.6438], ["O", 0.0079, 0.0021, 0.6193], ["O", 0.8406, 0.1706, 0.9626], ["Ga", 0.1377, 0.6708, 0.9481], ["O", 0.6326, 0.5851, 0.7127], ["Ga", 0.6666, 0.064, 0.9397], ["O", 0.003, 0.8499, 0.6616], ["O", 0.5068, 0.501, 0.9654], ["O", 0.8384, 0.6715, 0.9655], ["O", 0.5773, 0.2711, 0.863], ["O", 0.5716, 0.5797, 0.8737], ["Ga", 0.6519, 0.0061, 0.6431], ["Ba", 0.2076, 0.0441, 0.9248], ["Ga", 0.4739, 0.3943, 0.7051], ["O", 0.4843, 0.9282, 0.7905], ["O", 0.5134, 0.5135, 0.6175], ["O", 0.8343, 0.6721, 0.6184], ["O", 0.5084, 0.7163, 0.7598], ["Ba", 0.1575, 0.93, 0.7124], ["O", 0.995, 0.5249, 0.62], ["Ga", 0.8347, 0.8281, 0.9514], ["O", 0.3912, 0.4137, 0.8208], ["Ga", 0.8067, 0.1327, 0.8421], ["Ga", 0.8686, 0.2751, 0.7454], ["O", 0.2633, 0.478, 0.7828], ["Ga", 0.2997, 0.053, 0.8039], ["Ga", 0.6696, 0.5184, 0.6418], ["O", 0.8037, 0.1963, 0.709], ["O", 0.3281, 0.1609, 0.6184], ["O", 0.9944, 0.9956, 0.9651], ["Ga", 0.5979, 0.4318, 0.8839], ["O", 0.6385, 0.3381, 0.6208], ["O", 0.6857, 0.862, 0.6191], ["Ga", 0.7501, 0.4925, 0.7798], ["O", 0.501, 0.0163, 0.6198], ["O", 0.6068, 0.0015, 0.8546], ["Ba", 0.9602, 0.3471, 0.66], ["O", 0.8732, 0.8326, 0.9124], ["Ga", 0.6735, 0.7204, 0.7447], ["Ga", 0.9962, 0.8115, 0.7823], ["O", 0.67, 0.3378, 0.9655], ["O", 0.821, 0.5224, 0.6648], ["O", 0.5093, 0.8498, 0.6669], ["O", 0.1679, 0.8387, 0.9661], ["O", 0.0172, 0.1662, 0.9063], ["O", 0.1824, 0.9495, 0.7737], ["O", 0.3121, 0.059, 0.6675], ["Ga", 0.6096, 0.1582, 0.7065], ["O", 0.9484, 0.6315, 0.7187], ["O", 0.2649, 0.7237, 0.8493], ["O", 0.9623, 0.6204, 0.7752]]}, "structure_after_r2scan": {"lattice_angstrom": [[9.228, 5.328, 0.0], [-9.228, 5.328, 0.0], [0.0, 0.0, 46.874]], "sites_fractional": [["Si", 0.9985, 0.504, 0.586], ["Si", 0.165, 0.8323, 0.5837], ["Si", 0.9996, 0.0009, 0.5843], ["Si", 0.171, 0.3362, 0.5873], ["Si", 0.3323, 0.6673, 0.5852], ["Si", 0.3318, 0.1658, 0.5836], ["Si", 0.5011, 0.5027, 0.5829], ["Si", 0.6681, 0.8368, 0.5845], ["Si", 0.4983, 0.0011, 0.5844], ["Si", 0.6608, 0.3324, 0.5856], ["Si", 0.8329, 0.6673, 0.5836], ["Si", 0.8285, 0.1654, 0.5858], ["C", 0.1658, 0.6667, 0.5713], ["C", 0.332, 0.9995, 0.5709], ["C", 0.166, 0.1686, 0.572], ["C", 0.3329, 0.5008, 0.5715], ["C", 0.4997, 0.8346, 0.5718], ["C", 0.4977, 0.3335, 0.5709], ["C", 0.6674, 0.6695, 0.5709], ["C", 0.8343, 0.0026, 0.5712], ["C", 0.6647, 0.1685, 0.5715], ["C", 0.8298, 0.4984, 0.5718], ["C", 0.9991, 0.834, 0.5708], ["C", 0.0007, 0.3347, 0.5742], ["Si", 0.1664, 0.6664, 0.5311], ["Si", 0.3332, 0.9995, 0.5307], ["Si", 0.1663, 0.1673, 0.5312], ["Si", 0.3326, 0.4996, 0.5311], ["Si", 0.4999, 0.8335, 0.5312], ["Si", 0.4996, 0.333, 0.5307], ["Si", 0.667, 0.6675, 0.5307], ["Si", 0.8336, 0.0006, 0.5311], ["Si", 0.6664, 0.1673, 0.5312], ["Si", 0.8324, 0.499, 0.5312], ["Si", 0.9996, 0.8332, 0.5307], ["Si", 0.0005, 0.3335, 0.5322], ["C", 0.1667, 0.5, 0.5176], ["C", 0.3333, 0.8333, 0.5176], ["C", 0.1667, 1.0, 0.5176], ["C", 0.3333, 0.3333, 0.5176], ["C", 0.5, 0.6667, 0.5176], ["C", 0.5, 0.1667, 0.5176], ["C", 0.6667, 0.5, 0.5176], ["C", 0.8333, 0.8333, 0.5176], ["C", 0.6667, 1.0, 0.5176], ["C", 0.8333, 0.3333, 0.5176], ["C", 0.0, 0.6667, 0.5176], ["C", 0.0, 0.1667, 0.5176], ["Si", 0.1667, 0.5, 0.4772], ["Si", 0.3333, 0.8333, 0.4772], ["Si", 0.1667, 1.0, 0.4772], ["Si", 0.3333, 0.3333, 0.4772], ["Si", 0.5, 0.6667, 0.4772], ["Si", 0.5, 0.1667, 0.4772], ["Si", 0.6667, 0.5, 0.4772], ["Si", 0.8333, 0.8333, 0.4772], ["Si", 0.6667, 1.0, 0.4772], ["Si", 0.8333, 0.3333, 0.4772], ["Si", 0.0, 0.6667, 0.4772], ["Si", 0.0, 0.1667, 0.4772], ["C", 0.1667, 0.6667, 0.4638], ["C", 0.3333, 0.0, 0.4638], ["C", 0.1667, 0.1667, 0.4638], ["C", 0.3333, 0.5, 0.4638], ["C", 0.5, 0.8333, 0.4638], ["C", 0.5, 0.3333, 0.4638], ["C", 0.6667, 0.6667, 0.4638], ["C", 0.8333, 0.0, 0.4638], ["C", 0.6667, 0.1667, 0.4638], ["C", 0.8333, 0.5, 0.4638], ["C", 0.0, 0.8333, 0.4638], ["C", 0.0, 0.3333, 0.4638], ["Si", 0.1667, 0.6667, 0.4235], ["Si", 0.3333, 0.0, 0.4235], ["Si", 0.1667, 0.1667, 0.4235], ["Si", 0.3333, 0.5, 0.4235], ["Si", 0.5, 0.8333, 0.4235], ["Si", 0.5, 0.3333, 0.4235], ["Si", 0.6667, 0.6667, 0.4235], ["Si", 0.8333, 0.0, 0.4235], ["Si", 0.6667, 0.1667, 0.4235], ["Si", 0.8333, 0.5, 0.4235], ["Si", 0.0, 0.8333, 0.4235], ["Si", 0.0, 0.3333, 0.4235], ["C", 1.0, 0.5, 0.4102], ["C", 0.1667, 0.8333, 0.4102], ["C", 0.0, 0.0, 0.4102], ["C", 0.1667, 0.3333, 0.4102], ["C", 0.3333, 0.6667, 0.4102], ["C", 0.3333, 0.1667, 0.4102], ["C", 0.5, 0.5, 0.4102], ["C", 0.6667, 0.8333, 0.4102], ["C", 0.5, 1.0, 0.4102], ["C", 0.6667, 0.3333, 0.4102], ["C", 0.8333, 0.6667, 0.4102], ["C", 0.8333, 0.1667, 0.4102], ["Si", 1.0, 0.5, 0.3698], ["Si", 0.1667, 0.8333, 0.3698], ["Si", 0.0, 0.0, 0.3698], ["Si", 0.1667, 0.3333, 0.3698], ["Si", 0.3333, 0.6667, 0.3698], ["Si", 0.3333, 0.1667, 0.3698], ["Si", 0.5, 0.5, 0.3698], ["Si", 0.6667, 0.8333, 0.3698], ["Si", 0.5, 1.0, 0.3698], ["Si", 0.6667, 0.3333, 0.3698], ["Si", 0.8333, 0.6667, 0.3698], ["Si", 0.8333, 0.1667, 0.3698], ["C", 0.1667, 0.6667, 0.3563], ["C", 0.3333, 0.0, 0.3563], ["C", 0.1667, 0.1667, 0.3563], ["C", 0.3333, 0.5, 0.3563], ["C", 0.5, 0.8333, 0.3563], ["C", 0.5, 0.3333, 0.3563], ["C", 0.6667, 0.6667, 0.3563], ["C", 0.8333, 0.0, 0.3563], ["C", 0.6667, 0.1667, 0.3563], ["C", 0.8333, 0.5, 0.3563], ["C", 0.0, 0.8333, 0.3563], ["C", 0.0, 0.3333, 0.3563], ["H", 0.1667, 0.6667, 0.3335], ["H", 0.3333, 0.0, 0.3335], ["H", 0.1667, 0.1667, 0.3335], ["H", 0.3333, 0.5, 0.3335], ["H", 0.5, 0.8333, 0.3335], ["H", 0.5, 0.3333, 0.3335], ["H", 0.6667, 0.6667, 0.3335], ["H", 0.8333, 0.0, 0.3335], ["H", 0.6667, 0.1667, 0.3335], ["H", 0.8333, 0.5, 0.3335], ["H", 0.0, 0.8333, 0.3335], ["H", 0.0, 0.3333, 0.3335], ["Si", 0.9991, 0.4988, 0.0001], ["Si", 0.1665, 0.8344, 0.0005], ["Si", 0.0009, 0.9991, 0.0002], ["Si", 0.1678, 0.3318, 0.9987], ["Si", 0.3281, 0.666, 0.9983], ["Si", 0.3369, 0.1679, 0.0009], ["Si", 0.5017, 0.5004, 0.0001], ["Si", 0.6648, 0.8293, 0.0006], ["Si", 0.5021, 0.9989, 0.9986], ["Si", 0.6694, 0.3334, 0.0002], ["Si", 0.834, 0.6633, 0.0005], ["Si", 0.8346, 0.1656, 0.9998], ["C", 0.1655, 0.6665, 0.0135], ["C", 0.3359, 1.0, 0.0129], ["C", 0.1675, 0.1661, 0.0129], ["C", 0.333, 0.5005, 0.0119], ["C", 0.4978, 0.8305, 0.0123], ["C", 0.5024, 0.3345, 0.014], ["C", 0.6673, 0.6652, 0.0138], ["C", 0.833, 0.9991, 0.0131], ["C", 0.6685, 0.1653, 0.0127], ["C", 0.8342, 0.4985, 0.0137], ["C", 0.9999, 0.8331, 0.0137], ["C", 0.0008, 0.3316, 0.0126], ["Si", 0.1665, 0.6666, 0.0536], ["Si", 0.3341, 0.9998, 0.0534], ["Si", 0.1666, 0.1664, 0.0535], ["Si", 0.333, 0.5002, 0.053], ["Si", 0.499, 0.8324, 0.0532], ["Si", 0.5007, 0.3338, 0.0539], ["Si", 0.6666, 0.6661, 0.0538], ["Si", 0.8332, 0.9999, 0.0536], ["Si", 0.6669, 0.1662, 0.0534], ["Si", 0.8334, 0.4999, 0.0538], ["Si", 0.9999, 0.8332, 0.0538], ["Si", 1.0, 0.3328, 0.0534], ["C", 0.1667, 0.5, 0.067], ["C", 0.3333, 0.8333, 0.067], ["C", 0.1667, 1.0, 0.067], ["C", 0.3333, 0.3333, 0.067], ["C", 0.5, 0.6667, 0.067], ["C", 0.5, 0.1667, 0.067], ["C", 0.6667, 0.5, 0.067], ["C", 0.8333, 0.8333, 0.067], ["C", 0.6667, 1.0, 0.067], ["C", 0.8333, 0.3333, 0.067], ["C", 0.0, 0.6667, 0.067], ["C", 0.0, 0.1667, 0.067], ["Si", 0.1667, 0.5, 0.1074], ["Si", 0.3333, 0.8333, 0.1074], ["Si", 0.1667, 1.0, 0.1074], ["Si", 0.3333, 0.3333, 0.1074], ["Si", 0.5, 0.6667, 0.1074], ["Si", 0.5, 0.1667, 0.1074], ["Si", 0.6667, 0.5, 0.1074], ["Si", 0.8333, 0.8333, 0.1074], ["Si", 0.6667, 1.0, 0.1074], ["Si", 0.8333, 0.3333, 0.1074], ["Si", 0.0, 0.6667, 0.1074], ["Si", 0.0, 0.1667, 0.1074], ["C", 0.1667, 0.6667, 0.1209], ["C", 0.3333, 0.0, 0.1209], ["C", 0.1667, 0.1667, 0.1209], ["C", 0.3333, 0.5, 0.1209], ["C", 0.5, 0.8333, 0.1209], ["C", 0.5, 0.3333, 0.1209], ["C", 0.6667, 0.6667, 0.1209], ["C", 0.8333, 0.0, 0.1209], ["C", 0.6667, 0.1667, 0.1209], ["C", 0.8333, 0.5, 0.1209], ["C", 0.0, 0.8333, 0.1209], ["C", 0.0, 0.3333, 0.1209], ["Si", 0.1667, 0.6667, 0.1612], ["Si", 0.3333, 0.0, 0.1612], ["Si", 0.1667, 0.1667, 0.1612], ["Si", 0.3333, 0.5, 0.1612], ["Si", 0.5, 0.8333, 0.1612], ["Si", 0.5, 0.3333, 0.1612], ["Si", 0.6667, 0.6667, 0.1612], ["Si", 0.8333, 0.0, 0.1612], ["Si", 0.6667, 0.1667, 0.1612], ["Si", 0.8333, 0.5, 0.1612], ["Si", 0.0, 0.8333, 0.1612], ["Si", 0.0, 0.3333, 0.1612], ["C", 1.0, 0.5, 0.1745], ["C", 0.1667, 0.8333, 0.1745], ["C", 0.0, 0.0, 0.1745], ["C", 0.1667, 0.3333, 0.1745], ["C", 0.3333, 0.6667, 0.1745], ["C", 0.3333, 0.1667, 0.1745], ["C", 0.5, 0.5, 0.1745], ["C", 0.6667, 0.8333, 0.1745], ["C", 0.5, 1.0, 0.1745], ["C", 0.6667, 0.3333, 0.1745], ["C", 0.8333, 0.6667, 0.1745], ["C", 0.8333, 0.1667, 0.1745], ["Si", 1.0, 0.5, 0.2149], ["Si", 0.1667, 0.8333, 0.2149], ["Si", 0.0, 0.0, 0.2149], ["Si", 0.1667, 0.3333, 0.2149], ["Si", 0.3333, 0.6667, 0.2149], ["Si", 0.3333, 0.1667, 0.2149], ["Si", 0.5, 0.5, 0.2149], ["Si", 0.6667, 0.8333, 0.2149], ["Si", 0.5, 1.0, 0.2149], ["Si", 0.6667, 0.3333, 0.2149], ["Si", 0.8333, 0.6667, 0.2149], ["Si", 0.8333, 0.1667, 0.2149], ["C", 0.1667, 0.6667, 0.2283], ["C", 0.3333, 0.0, 0.2283], ["C", 0.1667, 0.1667, 0.2283], ["C", 0.3333, 0.5, 0.2283], ["C", 0.5, 0.8333, 0.2283], ["C", 0.5, 0.3333, 0.2283], ["C", 0.6667, 0.6667, 0.2283], ["C", 0.8333, 0.0, 0.2283], ["C", 0.6667, 0.1667, 0.2283], ["C", 0.8333, 0.5, 0.2283], ["C", 0.0, 0.8333, 0.2283], ["C", 0.0, 0.3333, 0.2283], ["H", 0.1667, 0.6667, 0.2511], ["H", 0.3333, 0.0, 0.2511], ["H", 0.1667, 0.1667, 0.2511], ["H", 0.3333, 0.5, 0.2511], ["H", 0.5, 0.8333, 0.2511], ["H", 0.5, 0.3333, 0.2511], ["H", 0.6667, 0.6667, 0.2511], ["H", 0.8333, 0.0, 0.2511], ["H", 0.6667, 0.1667, 0.2511], ["H", 0.8333, 0.5, 0.2511], ["H", 0.0, 0.8333, 0.2511], ["H", 0.0, 0.3333, 0.2511], ["O", 0.1576, 0.8309, 0.619], ["O", 0.6173, 0.1343, 0.6671], ["O", 0.0599, 0.2679, 0.8359], ["O", 0.803, 0.4969, 0.8929], ["O", 0.2661, 0.4382, 0.879], ["Ga", 0.7703, 0.5045, 0.703], ["Ga", 0.85, 0.9674, 0.8959], ["Ga", 0.6113, 0.2528, 0.8254], ["O", 0.6909, 0.6821, 0.6617], ["O", 0.3693, 0.5624, 0.6722], ["O", 0.7361, 0.2974, 0.7628], ["O", 0.0154, 0.3854, 0.9133], ["Ga", 0.5427, 0.071, 0.8816], ["Ga", 0.5143, 0.3367, 0.9505], ["O", 0.6652, 0.8212, 0.7146], ["Ga", 0.4126, 0.5113, 0.8519], ["O", 0.7261, 0.1671, 0.8141], ["Ga", 0.4638, 0.553, 0.7927], ["O", 0.305, 0.3198, 0.7232], ["O", 0.813, 0.995, 0.6646], ["O", 0.1651, 0.3258, 0.9636], ["O", 0.9277, 0.7723, 0.8189], ["O", 0.7999, 0.0759, 0.7657], ["Ga", 0.8355, 0.3421, 0.9005], ["O", 0.1478, 0.6726, 0.6693], ["O", 0.8745, 0.2667, 0.8674], ["O", 0.3416, 0.9501, 0.8359], ["O", 0.3501, 0.1801, 0.9662], ["O", 0.0022, 0.5, 0.9653], ["O", 0.6697, 0.1762, 0.9123], ["Ga", 0.6104, 0.0925, 0.7787], ["Ga", 0.0082, 0.9285, 0.8412], ["Ga", 0.1942, 0.2634, 0.8115], ["Ga", 0.4308, 0.8121, 0.755], ["O", 0.6864, 0.9302, 0.9141], ["Ga", 0.0651, 0.5782, 0.7442], ["O", 0.9864, 0.0533, 0.7208], ["O", 0.7462, 0.4385, 0.8187], ["Ba", 0.4496, 0.6181, 0.9224], ["O", 0.8645, 0.8216, 0.7599], ["O", 0.0608, 0.8421, 0.8714], ["Ga", 0.5641, 0.7139, 0.6818], ["O", 0.6076, 0.3093, 0.7106], ["Ga", 0.0119, 0.2588, 0.9405], ["Ga", 0.0739, 0.3019, 0.8772], ["O", 0.5128, 0.9988, 0.9637], ["Ga", 0.3188, 0.7042, 0.6559], ["O", 0.8746, 0.9828, 0.8564], ["Ga", 0.3605, 0.4348, 0.6439], ["O", 0.3662, 0.9515, 0.896], ["O", 0.1743, 0.0818, 0.8251], ["Ga", 0.4361, 0.8273, 0.8302], ["Ga", 0.004, 0.6702, 0.6454], ["O", 0.6706, 0.8258, 0.9652], ["Ga", 0.8167, 0.0022, 0.7033], ["O", 0.483, 0.1645, 0.7951], ["Ga", 0.2373, 0.8363, 0.8684], ["Ga", 0.1996, 0.3404, 0.7507], ["O", 0.189, 0.3424, 0.6231], ["Ga", 0.4792, 0.1528, 0.6438], ["O", 0.5224, 0.01, 0.739], ["O", 0.1049, 0.1744, 0.7747], ["O", 0.3089, 0.6659, 0.9628], ["O", 0.808, 0.1538, 0.6204], ["Ba", 0.019, 0.4938, 0.8256], ["O", 0.4762, 0.3725, 0.665], ["O", 0.6274, 0.543, 0.774], ["Ga", 0.9395, 0.0223, 0.7589], ["Ga", 0.9406, 0.6952, 0.8986], ["O", 0.103, 0.7011, 0.9121], ["Ga", 0.1666, 0.9874, 0.6402], ["O", 0.2491, 0.7226, 0.7401], ["O", 0.4706, 0.6661, 0.8253], ["O", 0.472, 0.3193, 0.9133], ["O", 0.0511, 0.3937, 0.7428], ["O", 0.3319, 0.6571, 0.6194], ["Ga", 0.8401, 0.8505, 0.6437], ["O", 0.0054, 0.9951, 0.6198], ["O", 0.8385, 0.1623, 0.9626], ["Ga", 0.1403, 0.6659, 0.9485], ["O", 0.6344, 0.5604, 0.7145], ["Ga", 0.6647, 0.0458, 0.9407], ["O", 0.0021, 0.8415, 0.6621], ["O", 0.5052, 0.4951, 0.9649], ["O", 0.8344, 0.6666, 0.9656], ["O", 0.5706, 0.2434, 0.8635], ["O", 0.5721, 0.5573, 0.874], ["Ga", 0.6513, 0.9951, 0.6427], ["Ba", 0.2097, 0.0332, 0.9249], ["Ga", 0.4718, 0.3748, 0.7053], ["O", 0.4779, 0.8979, 0.7913], ["O", 0.5126, 0.5083, 0.6181], ["O", 0.8319, 0.6671, 0.6191], ["O", 0.5061, 0.6892, 0.761], ["Ba", 0.1574, 0.9007, 0.7116], ["O", 0.9941, 0.5188, 0.6206], ["Ga", 0.8324, 0.8232, 0.9517], ["O", 0.3927, 0.3864, 0.8219], ["Ga", 0.7935, 0.1008, 0.8432], ["Ga", 0.8622, 0.2469, 0.7464], ["O", 0.264, 0.4467, 0.7836], ["Ga", 0.2928, 0.0224, 0.8049], ["Ga", 0.6661, 0.5083, 0.6424], ["O", 0.7986, 0.1726, 0.7099], ["O", 0.3272, 0.1539, 0.6189], ["O", 0.9921, 0.9925, 0.9646], ["Ga", 0.5967, 0.4085, 0.8841], ["O", 0.6375, 0.3302, 0.6212], ["O", 0.6824, 0.8518, 0.6194], ["Ga", 0.7449, 0.4631, 0.7805], ["O", 0.4997, 0.0077, 0.6198], ["O", 0.5971, 0.9709, 0.8559], ["Ba", 0.9519, 0.3324, 0.6592], ["O", 0.8702, 0.8149, 0.9128], ["Ga", 0.6691, 0.6938, 0.7451], ["Ga", 0.9876, 0.7821, 0.783], ["O", 0.6678, 0.3332, 0.9655], ["O", 0.8188, 0.5122, 0.6652], ["O", 0.5065, 0.8422, 0.6672], ["O", 0.165, 0.8334, 0.9656], ["O", 0.0164, 0.1452, 0.9066], ["O", 0.1751, 0.9172, 0.775], ["O", 0.3132, 0.0486, 0.6676], ["Ga", 0.6044, 0.1332, 0.7066], ["O", 0.9453, 0.5994, 0.7196], ["O", 0.2584, 0.694, 0.8509], ["O", 0.9565, 0.592, 0.7763]]}, "definitions": "The barrier for holes is the channel's valence edge less the insulator's, and that for electrons is the insulator's conduction edge less the channel's. By our own rule, the glass's valence edge passes over one filled level for every 20 anions, which in oxides usually puts it 0.2 to 0.7 eV under the highest, and with nitrogen can put it further. Its conduction edge passes over up to as many empty levels that are spread over fewer than ten atoms.", "run_times": ["r²SCAN and HSE06 on the channel's crystal (8 atoms): 8 s on 16 vCPUs (Intel Xeon).", "melt, quench and vibrations of the glass with PET-MAD, 6 runs (120 atoms): 2,354 to 5,674 s each on 4 vCPUs (AMD EPYC).", "r²SCAN relaxation of the glass in the DFT code, 6 runs (120 atoms): 189 to 920 s each on 16 vCPUs (AMD EPYC, Intel Xeon).", "levels of the glass in the DFT code, once with HSE06 and twice with dielectric-dependent PBE0, 6 runs (120 atoms): 683 to 1,660 s each on 16 vCPUs (Intel Xeon).", "melt and quench of the insulator on the channel with PET-MAD, 10 runs (295 atoms): 1,328 to 2,209 s each on 16 vCPUs (AMD EPYC).", "r²SCAN relaxation of the stack in the DFT code, 10 runs (391 atoms): 235 to 447 s each on 16 vCPUs (Intel Xeon)."]}